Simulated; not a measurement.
{"formula": "BiVO4", "space_group": "I4_1/amd", "property": "a first look at the mean thermal expansion and, from orthorhombic up, each axis's", "method": {"name": "quasi-harmonic phonons in a learned potential, starting from the crystal as relaxed in r²SCAN", "program": "the learned potential PET-MAD", "settings": {"potential": "PET-MAD"}, "run_in": "PET-MAD", "by_quantity": ["bulk modulus: PET-MAD, Reuss's bound at 300 K, on a structure that the potential relaxed and DFT didn't", "Grüneisen parameter: PET-MAD, quasi-harmonic to first order, on a structure that the potential relaxed and DFT didn't, at 300 K", "heat capacity: PET-MAD, quasi-harmonic to first order, at constant pressure, on a structure that the potential relaxed and DFT didn't, at 300 K", "linear thermal expansion: PET-MAD, quasi-harmonic to first order, on a structure that the potential relaxed and DFT didn't, at 300 K; a mean over directions"], "in_general": "The potential, not DFT, relaxes the crystal, whose phonons are calculated with it pulled and pushed. Grüneisen's relation gives the expansion, at the volume of 0 K. A potential's phonons can change erratically with strain. Which axis expands most is often wrong. The potential gives the forces and stresses. Our own scripts relax the crystal and take its compliance and force constants by finite differences, phonopy interpolates those, and the scripts sum over the modes.", "caveats": ["This first-order formula was chosen here over the full quasi-harmonic one because it matched measured expansions better, and this crystal may have been among those compared."]}, "caution": "Some of these results are doubtful; see the notes after them.", "structure": {"origin_choice": 2, "cell": {"a": 7.303, "c": 6.441}, "sites": [["Bi", "4a", 0, 0.75, 0.125], ["V", "4b", 0, 0.25, 0.375], ["O", "16h", 0, 0.0689, 0.2059]], "relaxed_in": "r²SCAN", "starting_structure": "a measured one from the Crystallography Open Database"}, "values": {"mean_linear_thermal_expansion_at_300_K_by_a_learned_potential_in_10⁻⁶/K": 10.8, "mean_linear_thermal_expansion_from_300_to_1000_K_by_a_learned_potential_in_10⁻⁶/K": null, "mean_Grüneisen_parameter_at_300_K_by_a_learned_potential": 1.58, "thermal_pressure_coefficient_at_300_K_by_a_learned_potential_in_MPa/K": 3.58, "Reuss_bulk_modulus_at_300_K_by_a_learned_potential_in_GPa": "107.4 (and 112.6 at 0 K without vibrations)", "heat_capacity_at_constant_pressure_at_300_K_by_a_learned_potential_in_J/(K·mol_of_atoms)": 19.9, "thermal_expansion_along_a_at_300_K_by_a_learned_potential_in_10⁻⁶/K": 4.9, "thermal_expansion_along_b_at_300_K_by_a_learned_potential_in_10⁻⁶/K": 4.9, "thermal_expansion_along_c_at_300_K_by_a_learned_potential_in_10⁻⁶/K": 22.6}, "notes_on_the_results": {"notes": ["Thermal expansion, quasi-harmonic to first order, in the learned potential PET-MAD, which learned r²SCAN. The potential itself relaxed the crystal, to 14.26 Å³ per atom, and every value here is for that structure, which DFT didn't relax. The phonons are on a dense mesh, with the crystal pulled and pushed a little. The axes are those of its cell in I4_1/amd, with a = 7.30 and c = 6.41 Å. The values along them are very unsure: the length of our pulls alone can part two equivalent directions by 10 × 10⁻⁶/K, as it did when hcp Zr was treated as orthorhombic. It leaves out electrons, spins, defects, melting and other changes of phase, and any anharmonicity beyond the modes' shift with strain.", "At 300 K the mean linear coefficient is 10.8 × 10⁻⁶/K: 4.9 across c and 22.6 along c. The mean coefficient is 8.4 at 100 K, 10.0 at 200 K, 11.3 at 400 K, 11.6 at 500 K and 11.9 at 700 K. By 1000 K its length along an axis has changed by over 1.7%, beyond which this first-order theory isn't trusted. At face value, and if the crystal stays solid, it gives an average of 11.7 from 300 to 1000 K, which isn't counted as a result. The modes and the stiffness are kept as at 0 K, so a real crystal's coefficient usually rises further when hot.", "At 300 K the coefficient is the mean Grüneisen parameter, 1.58, times the heat capacity, 2.27 J/(K cm³), over three times the bulk modulus, 110.4 GPa by Reuss's bound, all at the volume that zero-point motion gives at 0 K. The first two multiply to the thermal pressure coefficient, by which the pressure rises at fixed volume: 3.58 MPa/K.", "The lowest third of the modes, at 97 cm⁻¹ on average and with 48% of their kinetic energy on Bi, have a Grüneisen parameter of 2.79, and add 8.0 × 10⁻⁶/K to the mean coefficient. For the middle third (248 cm⁻¹, 85% on O) those are 0.70 and 1.8, and for the highest (648 cm⁻¹, 78% on O) 0.74 and 1.0.", "If the cell were held, the thermal pressure would grow by 2.90 across c and 6.55 along c, in MPa/K. The compliances that turn that into strain, at the volume of 0 K, are S₁₁ + S₁₂ = 5.25, S₁₃ = −1.57 and S₃₃ = 4.84 per TPa.", "Zero-point motion changes the static crystal's volume by +0.54%, and warming to 300 K by a further +0.75%. That takes the bulk modulus from the static crystal's 112.6 GPa to 107.4. The heat capacity at 300 K is 19.6 J/(K·mol of atoms) at constant volume, and 19.9 at constant pressure."], "on_the_method": {"caveats": ["The phonons are on a dense mesh, with the crystal pulled and pushed a little. The axes are those of its cell in I4_1/amd, with a = 7.30 and c = 6.41 Å. The values along them are very unsure: the length of our pulls alone can part two equivalent directions by 10 × 10⁻⁶/K, as it did when hcp Zr was treated as orthorhombic. It leaves out electrons, spins, defects, melting and other changes of phase, and any anharmonicity beyond the modes' shift with strain."]}}, "run_times": {"this_calculation": ["The learned potential PET-MAD, relaxation (12 atoms): 15 s on 4 vCPUs (AMD EPYC).", "The learned potential PET-MAD, relaxation, and quasi-harmonic phonons in supercells (12-atom unit cell): 1.8 min on 4 vCPUs (AMD EPYC).", "Together these used 8.0 vCPU-minutes."]}}